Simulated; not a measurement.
{"material": "HfO2 with Sr on 3.12% of the cation sites and compensating vacancies on 1.56% of the O sites, as a (001) film at 0% biaxial strain", "series": ["Fluorite oxides with 1 Sr on cation sites and 1 anion vacancy, in a cell of 32 formula units, as a (001) film at 0% strain: the host changes", "HfO2 with 1 X on cation sites and 1 anion vacancy, in a cell of 32 formula units, as a (001) film at 0% strain: the element X changes", "HfO2 with n Sr on cation sites and n anion vacancies, in a cell of 32 formula units, as a (001) film at 0% strain: the number n changes", "HfO2 with 1 Sr on cation sites and 1 anion vacancy, in a cell of 32 formula units, as a (001) film: the strain changes"], "method": "Plane-wave PAW DFT in our DFT code, with static nuclei, in a neutral periodic cell of 32 formula units, Hf31SrO63. Structures were searched with the learned potential PET-MAD, which also proposed the steps, and relaxed on r²SCAN+rVV10's forces at the k-point (¼, ¼, ¼). Values in r²SCAN, PBEsol and LDA are each relaxed again in that functional, on its own lattice, and HSE06's are single points on the r²SCAN+rVV10 structures. Energies, gaps and charges are taken on four k-points that include Γ, after a search for lower electronic states, which also tries spin in the main method, and in the others if the gap is narrow. A gap is between the last filled and the first empty level there, a defect's included. The smooth cutoff is centred at 570 eV, or 510 eV in HSE06. The film is a bulk cell with no surfaces, whose plane is held at this strain from the same composition's stress-free polar phase (positive is tensile). It can stretch and shear out of that plane. The polar phase's long axis is a, its polar and spacer layers alternate along b, and its polar axis is c. Space groups are those of the pure oxides. Each phase was tested for a plateau by relaxing its atoms further, towards 0.001 eV/Å, and then its cell if they moved, and any fall of over 0.5 meV per formula unit was kept. The cations are in one fixed quasi-random arrangement. Coordinations are Hoppe's effective ones, with their weighted bond lengths. PET-MAD tried each compensating vacancy or guest anion on each site in turn, separately in each stress-free phase. The search for the tetragonal phase leans against forms in which Hf and Zr lose their eighth bond, and of two searches for a sevenfold phase, one that keeps it whole is preferred to one that half collapses. Each rival phase is clamped to the same plane, in the lowest of the orientations that fit it best. The polar phase has the film's named orientation, and is listed again in its own lowest one, which is the fair match for its rivals. Lattices are in the first one's axes. The orientations that are tried follow the pure phase's shape and symmetry, so with dopants or vacancies an untried one can lie lower. The other methods keep the main one's orientations, which needn't be their lowest, as the functionals differ in how far they favour a denser one. A phase that wasn't found may last in an orientation that fits less well. Two cells' levels are lined up by the mean electrostatic potential at their O atoms. There is no vibrational, surface or interface energy.", "known_errors": ["The checks against measurements give mean differences, for r²SCAN+rVV10 unless another method is named. Our marks were set beforehand. A value's is in brackets, and changes between compositions or stresses have to be within 50% of their size, with 80% going the right way.", "The polar phase's lattice constants, against measured ones of HfO2 with Ce, Y or Zr and of ZrO2: 0.6% off on 16 values (mark 1%). This met our marks.", "The HSE06 gap, against a film of Hf0.5Zr0.5O2: 6% too high on 1 value (mark 10%). This met our marks.", "The tetragonal phase's energy over the monoclinic's at 0 K, against the heats of that change in hot HfO2 and ZrO2: 28% too high on 2 values (mark 30%); the change is 98% off. This missed our marks.", "Whether the dopants with which one lab found a high remanent polarisation (Y, La, Sr, Ba, Nd, Sm and Er) favour polar over monoclinic HfO2, at 6.25%, more than those with a low one (Al, Ga, In, Mg, Co and Ni): 42 of 42 pairs go the right way. This met our marks. The order within either group wasn't tested.", "Which way HfO2's phases move with more Y, Sr, Ba, Mg or Ce, against experiment: 5 of 6 go the right way. This met our marks. The wrong one is Mg's.", "Other dopants weren't checked, nor the effects of vacancies or strain.", "VASP's r²SCAN+rVV10 differs by 6% on 23 energies (of 36 meV per formula unit on average).", "In undoped crystals, on 33 energies (of 47 meV per formula unit on average), the differences from the RPA are 6% for r²SCAN+rVV10, 33% for r²SCAN, 13% for PBEsol, 35% for LDA and 50% for HSE06.", "A doped cell's stress-free phases are searched twice, the second time harder. So a lower form may remain.", "Another quasi-random arrangement of the dopants changed 84 energies between phases by 24% on average, and 28 meV per formula unit at most."], "energy_over_the_polar_phase_meV_per_formula_unit": {"monoclinic (P2₁/c)": {"r²SCAN+rVV10": -25.6, "r²SCAN": -39.9, "PBEsol": -40.9, "LDA": -30.6, "HSE06": -44.9, "methods_agree_on_the_sign": "yes"}, "antipolar orthorhombic (Pbca)": {"r²SCAN+rVV10": -18.3, "r²SCAN": -15.7, "PBEsol": -15.1, "LDA": -16.0, "HSE06": -15.6, "methods_agree_on_the_sign": "yes"}, "best-oriented polar": {"r²SCAN+rVV10": 0.0, "r²SCAN": 0.0, "PBEsol": 0.0, "LDA": 0.0, "HSE06": 0.0, "methods_agree_on_the_sign": "too close to tell"}}, "lowest_of_these": {"r²SCAN+rVV10": "monoclinic", "r²SCAN": "monoclinic", "PBEsol": "monoclinic", "LDA": "monoclinic", "HSE06": "monoclinic"}, "changes": {"from": "HfO2 with Sr on 3.12% of the cation sites and compensating vacancies on 1.56% of the O sites, stress-free", "the monoclinic (P2₁/c) phase's energy over that of the polar phase in the film's named orientation, in meV per formula unit": {"r²SCAN+rVV10": 5.6, "r²SCAN": 8.3, "PBEsol": 6.5, "LDA": 5.1, "HSE06": 12.1, "methods_agree_on_the_sign": "yes"}, "the antipolar orthorhombic (Pbca) phase's energy over that of the polar phase in the film's named orientation, in meV per formula unit": {"r²SCAN+rVV10": 0.9, "r²SCAN": 1.0, "PBEsol": 0.9, "LDA": 1.1, "HSE06": -0.9, "methods_agree_on_the_sign": "too close to tell"}, "the polar phase's gap, in eV": {"r²SCAN+rVV10": 0.0, "r²SCAN": -0.01, "PBEsol": 0.01, "LDA": 0.0, "HSE06": 0.0, "methods_agree_on_the_sign": "too close to tell"}, "the polar phase's last filled and first empty levels, in eV": {"HSE06": [0.0, 0.0]}}, "phases": {"polar orthorhombic (Pca2₁)": {"search": "PET-MAD relaxed 17 starts, of which 17 kept this phase, and r²SCAN+rVV10 refined 1.", "r²SCAN+rVV10": {"a_b_c_A": [5.243, 5.022, 5.067], "volume_per_cation_site_A3": 33.36, "by_element": {"Sr": {"coordination": 6.3, "bond_A": 2.434, "bader_charge_e": 1.59}, "Hf": {"coordination": 6.7, "bond_A": 2.128, "bader_charge_e": 2.73}, "O": {"coordination": 3.4, "bond_A": 2.129, "bader_charge_e": -1.37}}, "mean_anion_shifts_from_fluorite_A": {"tetragonal_along_a": 0.346, "polar_along_c": 0.282, "antipolar_along_c": 0.282}, "mean_stress_in_the_plane_GPa": 0.0, "rms_shift_from_the_pure_phase_A": 0.1}, "r²SCAN": {"a_b_c_A": [5.259, 5.035, 5.083]}, "PBEsol": {"a_b_c_A": [5.24, 5.023, 5.065]}, "LDA": {"a_b_c_A": [5.193, 4.982, 5.02]}, "gap_eV": {"r²SCAN+rVV10": 4.16, "r²SCAN": 4.21, "PBEsol": 3.69, "LDA": 3.64, "HSE06": 5.29}, "lowest_sites_found": [{"what": "anion vacancy", "bonded_sites": ["Hf", "Hf", "Sr"], "nearest_dopant_A": 2.0}]}, "monoclinic (P2₁/c)": {"search": "PET-MAD relaxed 20 starts, of which 20 kept this phase, and r²SCAN+rVV10 refined 2.", "r²SCAN+rVV10": {"a_b_c_A": [5.243, 5.022, 5.259], "angles_deg": [98.5, 90.0, 90.0], "volume_per_cation_site_A3": 34.24, "by_element": {"Sr": {"coordination": 5.6, "bond_A": 2.391, "bader_charge_e": 1.59}, "Hf": {"coordination": 6.6, "bond_A": 2.122, "bader_charge_e": 2.72}, "O": {"coordination": 3.4, "bond_A": 2.124, "bader_charge_e": -1.36}}, "mean_stress_in_the_plane_GPa": -0.9}, "r²SCAN": {"a_b_c_A": [5.259, 5.035, 5.29], "angles_deg": [98.7, 90.0, 90.0]}, "PBEsol": {"a_b_c_A": [5.24, 5.023, 5.274], "angles_deg": [98.8, 90.0, 90.0]}, "LDA": {"a_b_c_A": [5.193, 4.982, 5.22], "angles_deg": [98.8, 90.0, 90.0]}, "gap_eV": {"r²SCAN+rVV10": 4.36, "r²SCAN": 4.43, "PBEsol": 3.86, "LDA": 3.78, "HSE06": 5.46}, "last_filled_and_first_empty_levels'_shifts_from_the_polar_phase_eV": {"HSE06": [-0.02, 0.15]}, "lowest_sites_found": [{"what": "anion vacancy", "bonded_sites": ["Hf", "Hf", "Sr"], "nearest_dopant_A": 2.1}]}, "antipolar orthorhombic (Pbca)": {"search": "PET-MAD relaxed 18 starts, of which 18 kept this phase, and r²SCAN+rVV10 refined 2.", "r²SCAN+rVV10": {"a_b_c_A": [5.243, 5.022, 5.065], "angles_deg": [89.8, 90.1, 90.0], "volume_per_cation_site_A3": 33.35, "by_element": {"Sr": {"coordination": 6.4, "bond_A": 2.463, "bader_charge_e": 1.6}, "Hf": {"coordination": 6.7, "bond_A": 2.131, "bader_charge_e": 2.73}, "O": {"coordination": 3.4, "bond_A": 2.131, "bader_charge_e": -1.37}}, "mean_stress_in_the_plane_GPa": 1.4}, "r²SCAN": {"a_b_c_A": [5.259, 5.035, 5.08], "angles_deg": [89.9, 90.1, 90.0]}, "PBEsol": {"a_b_c_A": [5.24, 5.023, 5.064], "angles_deg": [89.9, 90.0, 90.0]}, "LDA": {"a_b_c_A": [5.193, 4.982, 5.016], "angles_deg": [89.8, 89.9, 90.0]}, "gap_eV": {"r²SCAN+rVV10": 4.74, "r²SCAN": 4.76, "PBEsol": 4.18, "LDA": 3.94, "HSE06": 5.9}, "last_filled_and_first_empty_levels'_shifts_from_the_polar_phase_eV": {"HSE06": [-0.07, 0.55]}, "lowest_sites_found": [{"what": "anion vacancy", "bonded_sites": ["Hf", "Hf", "Sr"], "nearest_dopant_A": 2.0}]}, "tetragonal (P4₂/nmc)": {"search": "PET-MAD relaxed 1 start, of which 0 kept this phase, and r²SCAN+rVV10 refined 1.", "not_found": "In r²SCAN+rVV10 it relaxed to a structure nearer to the polar phase. It ended 0.10 Å rms from the pure polar phase, with 0 atoms over 0.7 Å from its sites, and 7% of the way to the antipolar phase. That end lies at +0.0 meV per formula unit from the polar phase."}, "non-polar orthorhombic (Pbcn)": {"search": "PET-MAD relaxed 19 starts, of which 17 kept this phase, and r²SCAN+rVV10 refined 3.", "not_found": "In r²SCAN+rVV10 it relaxed to a structure nearer to the monoclinic phase. It ended 0.14 Å rms from the pure monoclinic phase, with 0 atoms over 0.7 Å from its sites, and 20% of the way to the tetragonal phase. That end lies at +10.0 meV per formula unit from the polar phase."}, "best-oriented polar": {"search": "PET-MAD relaxed 18 starts, of which 18 kept this phase, and r²SCAN+rVV10 refined 2.", "r²SCAN+rVV10": {"a_b_c_A": [5.243, 5.022, 5.067], "volume_per_cation_site_A3": 33.36, "by_element": {"Sr": {"coordination": 6.3, "bond_A": 2.434, "bader_charge_e": 1.59}, "Hf": {"coordination": 6.7, "bond_A": 2.128, "bader_charge_e": 2.73}, "O": {"coordination": 3.4, "bond_A": 2.129, "bader_charge_e": -1.37}}, "mean_stress_in_the_plane_GPa": 0.0}, "r²SCAN": {"a_b_c_A": [5.259, 5.035, 5.083]}, "PBEsol": {"a_b_c_A": [5.24, 5.023, 5.065]}, "LDA": {"a_b_c_A": [5.193, 4.982, 5.02]}, "gap_eV": {"r²SCAN+rVV10": 4.16, "r²SCAN": 4.21, "PBEsol": 3.69, "LDA": 3.64, "HSE06": 5.29}, "last_filled_and_first_empty_levels'_shifts_from_the_polar_phase_eV": {"HSE06": [0.0, 0.0]}}}, "r²SCAN+rVV10_structure_of_the_polar_phase": {"cell_A": [[10.487, 0.0, 0.0], [0.0, 10.045, 0.0], [-0.008, -0.002, 10.134]], "fractional_positions": {"Sr": "0.0002 0.9874 0.9977", "Hf": "0.0187 0.0103 0.4988; 0.9862 0.2405 0.2463; 0.9857 0.2426 0.7508; 0.0173 0.5148 0.0027; 0.0190 0.5044 0.4967; 0.9850 0.7399 0.2567; 0.9901 0.7326 0.7306; 0.2329 0.0114 0.2512; 0.2342 0.0109 0.7514; 0.2620 0.2388 0.9985; 0.2672 0.2404 0.4998; 0.2351 0.5103 0.2491; 0.2351 0.5077 0.7519; 0.2710 0.7442 0.0005; 0.2712 0.7442 0.5010; 0.5173 0.0122 0.9998; 0.5188 0.0116 0.4991; 0.4824 0.2423 0.2493; 0.4839 0.2414 0.7496; 0.5115 0.5055 0.0012; 0.5172 0.5088 0.5019; 0.4831 0.7431 0.2523; 0.4852 0.7432 0.7501; 0.7361 0.0147 0.2465; 0.7362 0.0131 0.7459; 0.7660 0.2453 0.0004; 0.7696 0.2420 0.4992; 0.7338 0.5067 0.2540; 0.7347 0.5092 0.7532; 0.7480 0.7369 0.0114; 0.7650 0.7435 0.5024", "O": "0.1354 0.1492 0.1293; 0.1191 0.1477 0.3760; 0.1330 0.1446 0.6221; 0.1261 0.1585 0.8680; 0.0665 0.4156 0.1803; 0.1859 0.4102 0.4294; 0.0683 0.4129 0.6788; 0.1854 0.4177 0.9345; 0.1332 0.6516 0.1244; 0.1195 0.6443 0.3758; 0.1360 0.6446 0.6218; 0.1120 0.6510 0.8729; 0.0721 0.9078 0.2127; 0.1903 0.9160 0.4443; 0.0627 0.9132 0.6914; 0.1975 0.9048 0.9232; 0.3841 0.1053 0.1231; 0.3697 0.1062 0.3750; 0.3851 0.1066 0.6243; 0.3700 0.1043 0.8745; 0.3177 0.3417 0.1812; 0.4357 0.3402 0.4322; 0.3174 0.3411 0.6807; 0.4327 0.3395 0.9290; 0.3837 0.6054 0.1270; 0.3686 0.6062 0.3757; 0.3852 0.6056 0.6260; 0.3659 0.6075 0.8753; 0.3213 0.8427 0.1807; 0.4372 0.8417 0.4303; 0.3199 0.8404 0.6809; 0.4458 0.8383 0.9329; 0.6298 0.1478 0.1233; 0.6200 0.1459 0.3725; 0.6339 0.1482 0.6228; 0.6150 0.1442 0.8740; 0.5668 0.4096 0.1806; 0.6841 0.4106 0.4316; 0.5690 0.4130 0.6842; 0.6846 0.4168 0.9327; 0.6282 0.6421 0.1316; 0.6168 0.6466 0.3793; 0.6361 0.6459 0.6296; 0.6128 0.6436 0.8790; 0.5757 0.9059 0.1748; 0.6871 0.9114 0.4279; 0.5697 0.9114 0.6790; 0.7052 0.9134 0.9293; 0.8720 0.1186 0.1300; 0.8713 0.1032 0.3752; 0.8850 0.1068 0.6225; 0.8577 0.1240 0.8655; 0.8195 0.3476 0.1791; 0.9347 0.3398 0.4272; 0.8170 0.3443 0.6759; 0.9299 0.3559 0.9234; 0.8788 0.6083 0.1244; 0.8660 0.6064 0.3762; 0.8838 0.6002 0.6233; 0.8687 0.6449 0.8773; 0.8291 0.8491 0.1661; 0.9368 0.8345 0.4408; 0.8213 0.8415 0.6831"}}, "run_times": ["one phase's search with PET-MAD, and its r²SCAN+rVV10 relaxations in our DFT code, 10 runs (95 atoms): 397 to 3,605 s each on 4 vCPUs (AMD EPYC).", "tighter r²SCAN+rVV10 relaxations of the phases in our DFT code, 5 runs (95 atoms): 73 to 172 s each on 8 vCPUs (AMD EPYC, Intel Xeon).", "one phase's r²SCAN+rVV10 relaxations in our DFT code as a clamped film, with starts and steps from PET-MAD, 6 runs (95 atoms): 137 to 800 s each on 8 vCPUs (AMD EPYC, Intel Xeon).", "r²SCAN+rVV10 single points in our DFT code, with a search for lower electronic states and Bader charges (95 atoms): 1,854 s on 8 vCPUs (AMD EPYC).", "the phases, bands and saddle relaxed again in r²SCAN, in our DFT code, with steps from PET-MAD (95 atoms): 4,633 s on 8 vCPUs (AMD EPYC).", "tighter r²SCAN relaxations of the phases in our DFT code (95 atoms): 327 s on 8 vCPUs (AMD EPYC).", "r²SCAN single points in our DFT code, with a search for lower electronic states (95 atoms): 889 s on 8 vCPUs (AMD EPYC).", "the phases, bands and saddle relaxed again in PBEsol, in our DFT code, with steps from PET-MAD (95 atoms): 4,548 s on 8 vCPUs (AMD EPYC).", "tighter PBEsol relaxations of the phases in our DFT code (95 atoms): 471 s on 8 vCPUs (Intel Xeon).", "PBEsol single points in our DFT code, with a search for lower electronic states (95 atoms): 260 s on 8 vCPUs (AMD EPYC).", "the phases, bands and saddle relaxed again in LDA, in our DFT code, with steps from PET-MAD (95 atoms): 2,511 s on 8 vCPUs (AMD EPYC).", "tighter LDA relaxations of the phases in our DFT code (95 atoms): 246 s on 8 vCPUs (Intel Xeon).", "LDA single points in our DFT code, with a search for lower electronic states (95 atoms): 194 s on 8 vCPUs (AMD EPYC).", "HSE06 single points in our DFT code, with a search for lower electronic states (95 atoms): 4,362 s on 16 vCPUs (Intel Xeon)."]}